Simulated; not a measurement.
{"formula": "Hf3TiIr12", "space_group": "P4/mmm", "property": "Mössbauer parameters", "of": {"nucleus": "193Ir"}, "method": {"name": "r²SCAN", "program": "dft", "known_error": "These runs use's own PAW data, which differ from the ground state's."}, "notes": ["Spin–orbit coupling is left out, which can move the gradients at and beside Hf and Ir. In our tests it moved some heavy elements' by next to nothing, and Bi's in Bi₂Se₃ by over half."], "caution": "Some of these results are doubtful; see the notes after them.", "structure": {"cell": {"a": 3.921, "c": 15.672}, "sites": [["Hf", "1a", 0, 0, 0], ["Hf", "2g", 0, 0, 0.2525], ["Ti", "1b", 0, 0, 0.5], ["Ir", "1c", 0.5, 0.5, 0], ["Ir", "1d", 0.5, 0.5, 0.5], ["Ir", "2h", 0.5, 0.5, 0.2527], ["Ir", "4i", 0, 0.5, 0.1265], ["Ir", "4i", 0, 0.5, 0.3803]], "relaxed_in": "r²SCAN", "starting_structure": "a guess, made by putting other elements into another crystal's structure, and relaxing or resizing it with learned potentials"}, "values": {"sites": {"Ir1": {"isomer_shift_mm_per_s": 0.57, "quadrupole_splitting_mm_per_s": -0.59, "Vzz_1e21_V_per_m2": -3.84, "asymmetry": 0, "Vzz_axis": "along c"}, "Ir2": {"isomer_shift_mm_per_s": 0.68, "quadrupole_splitting_mm_per_s": null}, "Ir3": {"isomer_shift_mm_per_s": 0.58, "quadrupole_splitting_mm_per_s": -0.65, "Vzz_1e21_V_per_m2": -4.22, "asymmetry": 0, "Vzz_axis": "along c"}, "Ir4": {"isomer_shift_mm_per_s": 0.57, "quadrupole_splitting_mm_per_s": -0.49, "Vzz_1e21_V_per_m2": -3.19, "asymmetry": 0.18, "Vzz_axis": "at right angles to c"}, "Ir5": {"isomer_shift_mm_per_s": 0.61, "quadrupole_splitting_mm_per_s": -0.59, "Vzz_1e21_V_per_m2": -3.8, "asymmetry": 0.1, "Vzz_axis": "at right angles to c"}}, "mean_isomer_shift_mm_per_s": 0.6}, "ground_state": {"method": "r²SCAN", "program": "dft", "energy_above_hull_meV_per_atom": 3, "magnetic_order": "none"}, "notes_on_the_results": {"notes": ["The parameters are for atoms at rest. Velocities are for the γ ray of 73 keV. The splitting has the sign of eQVzz, for the ground level's tabulated quadrupole moment Q of +751 mb (Stone, IAEA, INDC(NDS)-0833, 2021). A site's number counts its element's sites in the structure's order.", "At Ir1, a coarser mesh of k-points changes the quadrupole splitting by 0.07 mm/s.", "At Ir2 the calculation gives a quadrupole splitting of −0.02 mm/s, from Vzz = −0.107 along c and η = 0 (a coarser mesh of k-points changes it by 0.09 mm/s), with Vzz in 10²¹ V/m². The mesh changes the quadrupole splitting by more than its size, so it isn't given as a value.", "At Ir3, a coarser mesh of k-points changes the quadrupole splitting by 0.07 mm/s.", "At Ir4, a coarser mesh of k-points changes the quadrupole splitting by 0.08 mm/s.", "At Ir5, a coarser mesh of k-points changes the quadrupole splitting by 0.08 mm/s.", "By Löwdin's projections in the DFT code, Ir1's d orbitals hold 7.92 electrons, and dxy + dx²−y² − (dxz + dyz)/2 − dz² is +0.09, with z along the axis of Vzz; Ir3's d orbitals hold 7.92 electrons, and dxy + dx²−y² − (dxz + dyz)/2 − dz² is +0.09, with z along the axis of Vzz; Ir5's d orbitals hold 7.91 electrons, and dxy + dx²−y² − (dxz + dyz)/2 − dz² is +0.09, with z along the axis of Vzz. These counts move charge from anions to cations, so they compare only between sites with like neighbours, and to about 0.03 electron. A positive imbalance makes Vzz more positive, but uneven p orbitals, which aren't counted, often outweigh it.", "The isomer shift is against Ir metal, from the density at the nucleus by a straight line that is fitted to the measured shifts of 7 sites. So few sites make the known error itself unsure, and five of them are complex ions, which we calculated in salts of our own choice."]}, "run_times": {"this_property": ["r²SCAN single point with electric field gradients (16 atoms, 768 k-points): 82 s on 4 vCPUs (Intel Xeon).", "r²SCAN single point with electric field gradients on a coarser k-mesh as a check (16 atoms, 392 k-points): 2.0 min on 4 vCPUs (Intel Xeon).", "r²SCAN single point (16 atoms, 864 k-points): 58 s on 16 vCPUs (Intel Xeon).", "Together these used 29 vCPU-minutes."]}}